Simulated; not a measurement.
{"formula": "Rb4IrO4", "space_group": "I4/m", "property": "band gap", "method": {"name": "HSE06, without phonons or spin–orbit coupling", "program": "dft", "known_error": "In our one test on a magnet of a 4d or 5d metal HSE06's gap was about 2 eV wider than the measured one, and in 44 magnetic insulators of 3d metals it missed by 0.7 eV on average."}, "notes": ["Whether the gap is direct is judged in the zone of the magnetic cell, which is twice as large as the crystal's primitive cell and folds its bands.", "Spin–orbit coupling, which is left out, may change this gap.", "The remaining notes are on the crystal's structure and ground state.", "The magnetic orders were compared without spin–orbit coupling, which is strong on Ir, and can change which is lowest.", "r²SCAN can choose the wrong magnetic order, or give one to a crystal that really has none."], "values": {"band_gap_eV": 2.42, "gap_type": "indirect", "least_direct_gap_eV": 2.45, "band_gap_with_spin_orbit_eV": null}, "structure": {"cell": {"a": 8.177, "c": 5.628}, "sites": [["Rb", "8h", 0.2064, 0.4075, 0], ["Ir", "2a", 0, 0, 0], ["O", "8h", 0.0715, 0.7762, 0]], "relaxed_in": "r²SCAN", "starting_structure": "a calculated one from the Alexandria database"}, "ground_state": {"method": "r²SCAN", "program": "dft", "energy_above_hull_meV_per_atom": 7, "band_gap_eV": 1.08, "band_gap_with_spin_orbit_eV": 0.96, "magnetic_order": "antiferromagnetic"}, "notes_on_the_results": {"notes": ["HSE06 with spin–orbit coupling isn't set up here for magnets. The change that the coupling makes in r²SCAN would leave a gap of 2.30 eV, but what it does to this partly filled shell there needn't hold in HSE06.", "The remaining notes are on the crystal's structure and ground state.", "The crystal lies 7 meV per atom above another structure of this formula, one built by analogy with a form of Cs₄IrO₄, in space group C2/m."]}, "run_times": {"this_property": ["HSE06 single point with band energies (18 atoms, 24 k-points, bands at 5 k-points, spin-polarised): 78 s on 16 vCPUs (Intel Xeon)."]}}